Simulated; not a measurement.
{"formula": "C26H28N6", "space_group": "P-1", "property": "refractive index and optical absorption", "method": {"name": "r²SCAN+rVV10 by independent particles, moved to HSE06's gap, without excitons, local fields, phonons or spin–orbit coupling", "program": "dft", "known_error": "In our tests on three crystals of molecules or rare-gas atoms the refractive index was 6 to 9% too high, partly because their relaxed cells are denser than the measured ones."}, "notes": ["Local fields, which are strong in a molecule or a molecular ion, would lower the index most along its bonds, and can halve the birefringence.", "The onsets rest on HSE06's gap, which is too narrow in such crystals, and leave out excitons, which lower a real edge and so take back much of that error, or reverse it. In our two tests, that gap lay 0.3 and 0.4 eV above the measured edge of absorption.", "Coordinates of k are in the reciprocal axes of the conventional cell.", "The remaining notes are on the crystal's structure and ground state.", "In a crystal of molecules, the gap in r²SCAN+rVV10 was typically 35 to 45% narrower than by G₀W₀ in our tests."], "structure": {"cell": {"a": 6.16, "b": 9.419, "c": 10.238, "alpha": 77.93, "beta": 90.59, "gamma": 73.23}, "sites": [["C", "2i", 0.0222, 0.0729, 0.1411], ["C", "2i", 0.0195, 0.7458, 0.4174], ["C", "2i", 0.0528, 0.0556, 0.7796], ["C", "2i", 0.0691, 0.9918, 0.5646], ["C", "2i", 0.0788, 0.6886, 0.9963], ["C", "2i", 0.146, 0.3052, 0.9847], ["C", "2i", 0.1782, 0.6211, 0.363], ["C", "2i", 0.2342, 0.3975, 0.2944], ["C", "2i", 0.2527, 0.0578, 0.1288], ["C", "2i", 0.3159, 0.1755, 0.0491], ["C", "2i", 0.404, 0.617, 0.3457], ["C", "2i", 0.4607, 0.3844, 0.2734], ["C", "2i", 0.4526, 0.5029, 0.6996], ["H", "2i", -0.0052, 0.153, 0.8262], ["H", "2i", 0.06, 0.7204, 0.5255], ["H", "2i", 0.0898, 0.8796, 0.6288], ["H", "2i", 0.1557, 0.2591, 0.5972], ["H", "2i", 0.1601, 0.3117, 0.2741], ["H", "2i", 0.1864, 0.3994, 0.9201], ["H", "2i", 0.2164, 0.5895, 0.0454], ["H", "2i", 0.2419, -0.0029, 0.5414], ["H", "2i", 0.2403, 0.0219, 0.7866], ["H", "2i", 0.2752, 0.5082, 0.71], ["H", "2i", 0.3782, 0.9539, 0.181], ["H", "2i", 0.494, 0.1677, 0.0385], ["H", "2i", 0.4645, 0.7064, 0.3699], ["H", "2i", 0.4353, 0.7097, 0.7653], ["N", "2i", 0.0416, 0.8958, 0.3594], ["N", "2i", 0.0943, 0.5128, 0.3374], ["N", "2i", 0.1412, 0.8018, 0.9199]], "relaxed_in": "r²SCAN+rVV10", "starting_structure": "a measured one from the Crystallography Open Database"}, "values": {"refractive_index_at_long_wavelengths": 1.71, "electronic_permittivity": 2.93, "refractive_index_at_589_nm": 1.75, "refractive_index_at_589_nm_by_polarisation": {"at 11° from c": 1.61, "nearly perpendicular to the ac plane": 1.8, "at 10° from a": 1.83}, "birefringence_at_long_wavelengths": 0.199, "birefringence_at_589_nm": 0.22, "abbe_number": 29, "onset_of_direct_absorption_at_1_per_μm_eV": 4.58, "onset_above_band_gap_eV": 0.09, "onset_of_direct_absorption_at_10_per_μm_eV": 5.42, "direct_absorption_at_589_nm_per_μm": 0, "efficiency_of_an_ideal_solar_cell_0.5_μm_thick_by_direct_absorption_percent": 0.0}, "ground_state": {"method": "r²SCAN+rVV10", "program": "dft", "energy_above_hull_meV_per_atom": 194, "magnetic_order": "none"}, "notes_on_the_results": {"notes": ["Every transition is moved up by 1.07 eV, which makes the least direct gap 4.51 eV, as in HSE06. That is also its band gap, to within 0.02 eV.", "The transition across r²SCAN+rVV10's least direct gap, at the zone-boundary point k = (0, 0.5, 0), is forbidden or nearly so: its Kane energy 2|p|²/m is under 0.01 eV. The first transition at that point whose mean Kane energy is 1 eV or more lies 1.42 eV higher.", "Some polarisation reaches 1 per μm at 4.52 eV, and at 4.84 eV all of them do, a spread of 0.32 eV. The first polarisation lies at 36° from b and the last at 46° from c, 75° apart.", "Up to 12 eV, the mean ε₂, smoothed by 0.1 eV, has peaks of 0.35 at 4.9 eV, 5.0 at 6.7 eV and 0.74 at 8.6 eV.", "The remaining notes are on the crystal's structure and ground state.", "Its volume ends 7% smaller than in the measured structure from which it began. The calculation leaves out thermal and zero-point expansion."]}, "run_times": {"this_property": ["HSE06 single point with band energies (60 atoms, 12 k-points, bands at 6 k-points): 22 s on 16 vCPUs (AMD EPYC).", "r²SCAN+rVV10 single point with independent-particle optics (60 atoms, 36 k-points, 18-point k-mesh for the optics, 220 bands, k·p interpolation between the k-points): 36 s on 16 vCPUs (AMD EPYC).", "r²SCAN+rVV10 single point with independent-particle optics (60 atoms, 36 k-points, 1 k-point for the optics, 83 empty bands): 38 s on 16 vCPUs (AMD EPYC).", "Together these used 26 vCPU-minutes."]}}